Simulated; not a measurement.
{"formula": "Sn7GeO16", "space_group": "Immm", "property": "point defect", "of": {"defect": "Al on Ge's site"}, "method": {"name": "r²SCAN supercell at one k-point, searched from several starting structures in PBEsol, relaxed in VASP, given its energies by single points in our DFT code, corrected for its size, and set against HSE06's band edges", "program": "VASP 6.6.1 for the supercells' structures, with our DFT code for their energies, our DFT code for the band edges and the permittivity, and pydefect 0.10.1 for the correction", "known_error": "Twenty-four acceptors' levels were 0.26 eV from measured ones on average, and mostly too deep, and localised holes were up to 0.8 eV too deep; formation energies were 0.5 eV off for Schottky and Frenkel pairs, nearly all in halides, and a like calculation of neutral oxygen vacancies was 0.8 eV off. All those tests but the oxygen vacancies' had VASP's energies for the supercells, and not our DFT code's. The cells weren't relaxed again in our DFT code, which would usually change the energies only slightly. A capture's relaxation and emission peak are more sensitive to that."}, "notes": ["Charges from +1 to −1 were calculated, in a supercell of 120 atoms whose images lie 12.3 Å apart. There, at one mean-value k-point, away from Γ, VASP relaxed seven defect structures with PBEsol, and then, with r²SCAN, the best at each charge that the defect held. A relaxation stops, often at its first step in the second functional, once it is predicted to gain under 4 meV more in the first or 8 meV in the second, and that gain is counted. One that runs out of steps may have up to 50 meV left. The size correction (after Kumagai and Oba) uses a static permittivity of 9.9 to 13.1 by axis.", "The remaining notes are on the crystal's structure and ground state.", "The gap of an oxide of Zn, Cd, In or tetravalent Sn in r²SCAN is often half the real one."], "caution": "Some of these results are doubtful; see the notes after them.", "structure": {"cell": {"a": 6.671, "b": 6.682, "c": 12.634}, "sites": [["Sn", "2a", 0, 0, 0], ["Sn", "4i", 0, 0, 0.2544], ["Sn", "4j", 0.5, 0, 0.1233], ["Sn", "4j", 0.5, 0, 0.3765], ["Ge", "2c", 0.5, 0.5, 0], ["O", "4e", 0.3035, 0, 0], ["O", "4f", 0.2051, 0.5, 0], ["O", "8l", 0, 0.1872, 0.3849], ["O", "8l", 0, 0.1944, 0.1268], ["O", "8m", 0.3064, 0, 0.2491]], "relaxed_in": "r²SCAN", "starting_structure": "an ordered model of a disordered alloy, made by putting other elements into a structure from the Materials Project or the Crystallography Open Database and relaxing it with the learned potential PET-OMat"}, "values": {"host_band_gap_eV": 2.84, "stable_charges": [0, -1], "further_charges_may_be_stable": true, "transition_levels": [{"charges": "0/-1", "above_valence_band_eV": 0.92, "below_conduction_band_eV": 1.92, "kind": "hole localised at the defect"}], "formation_energy_with_fermi_level_at_valence_band_top_eV": {"+1": null, "0": 1.79, "-1": 2.71}, "formation_energy_with_fermi_level_in_mid_gap_eV": 1.29, "growth_for_these_energies": {"favours_the_defect": "most", "chemical_potentials_from_elements_at_0_K_eV": {"Al": -6.67, "Ge": -3.25}, "in_equilibrium_with": ["the phases into which the crystal would decompose, in its place", "O₂ gas at 1000 K and 1 bar", "solid SnO₂ from the Materials Project", "solid Al₂GeO₅ (structure by analogy)"]}, "unpaired_electrons": {"0": 1, "-1": 0}, "capture_of_a_carrier": {"charge_before": 0, "captures": "electron", "zero_phonon_line_eV": 1.92, "relaxation_energy_eV": 1.02, "mean_phonon_energy_meV": 61, "huang_rhys_factor": 16.9, "classical_barrier_to_nonradiative_capture_eV": 0.19, "emission_peak_if_radiative_eV": 0.89, "emission_width_at_300_K_eV": 0.65}}, "ground_state": {"method": "r²SCAN", "program": "our DFT code", "energy_above_hull_meV_per_atom": 20, "magnetic_order": "none"}, "notes_on_the_results": {"notes": ["Aligned by the mean electrostatic potential, HSE06's valence-band top lies 0.90 eV below r²SCAN's, and its conduction-band bottom 0.17 eV above r²SCAN's, whose gap is 1.76 eV with the supercell's settings. These values leave out spin–orbit coupling, which hardly changes the ground state's gap. Unless it is said below, a deep level stays put while those edges move, so its depth changes by that edge's shift.", "The formation energies and levels are from single points in our DFT code with r²SCAN, at the same k-point, on the structures that VASP relaxed: the perfect cell's and the defect's at charges of +1, 0 and −1, and also as the trapped hole distorts it. The elements' energies are our DFT code's too, as the chemical potentials are. The structures, the spins, the orbitals that decide which states count and the relaxation that follows a capture are VASP's. So are r²SCAN's own gap and band edges above, and the energy by which the perfect crystal traps a carrier, which therefore compares only roughly with the energies here.", "At the level (0/−1) the hole is localised on a single O (one with 1 Al and 2 Sn neighbours). Its energy is taken from the orbital that it empties, in the distorted cell with that orbital filled, since r²SCAN would spread it out, and moves with the valence-band top from r²SCAN to HSE06. It isn't known whether the defect can turn positive, since no starting structure put a second hole into the first one's distortion.", "At a charge of −1, it has 6 O at 1.92 to 1.99 Å, where Ge had 6 O at 1.92 to 1.97 Å. At a charge of 0 the defect has the localised hole. 77% of its orbital is on one O. The O's bond to Al, of 1.98 Å, lengthens by 0.15 Å, and its 2 bonds to Sn, of 2.04 Å, lengthen by 0.12 Å.", "These energies put the crystal 20 meV per atom above its competing phases of other formulas, which is within the functional's error, so it is taken as level with them, which narrows the chemical potentials' range or fixes them.", "At a charge of 0 the defect can capture an electron from the conduction-band bottom, which frees 1.92 eV. The atoms then move, by 2.3 amu^½ Å in mass-weighted distance, and give 1.02 eV to phonons, so the emission peaks at 0.89 eV. Of that relaxation, 0.27 eV is the correction for the cell's size, mostly for the ions' polarisation beyond it. The motion and its forces are only those within the cell. By the forces that set off that motion, the phonons' mean energy is 61 meV, and so the Huang–Rhys factor is 17. That makes the band 0.59 eV wide at half its height in the cold, and 0.65 eV at 300 K. The two states' parabolas cross 0.19 eV up, which is the classical barrier to capture without light. Any error in HSE06's gap passes into these energies. Stiff modes rule the phonons' mean energy, so the Huang–Rhys factor is a lower bound. In our tests in GaN, this method's emission peaks were 0.15 to 0.9 eV too low.", "By this method a hole also traps itself in the perfect crystal, by 0.26 eV, so no more than the rest of its depth binds it to the defect.", "O₂ is taken as no richer than at 1000 K and 1 bar, and all else is at 0 K. With the Fermi level less than 0.12 eV below the conduction-band bottom its energy is below zero, so it would form until it had pushed the Fermi level back.", "Only the nearest neighbours are listed, so longer bonds may be left out. HSE06 often makes so wide a gap too narrow, by a few tenths of an eV or, in the widest, by over 2 eV, so levels may lie further from one edge or both than is given, and one just inside the true gap may be missed. The edges' error also passes into the formation energies of charged states, and of those with a shallow or localised carrier.", "With two or more holes, this defect may have a lower structure than the search found, since two O atoms can then bond, and not every pair was tried. So the values that this is likeliest to change aren't given, and the others are for the structures that were found."]}, "run_times": {"this_property": ["Our DFT code, r²SCAN single point, 6 runs: from 11 s (24 atoms, 32 k-points) to 4.0 min (120 atoms, 1 k-point, spin-polarised) on 4 vCPUs, summing to 9.6 min.", "Our DFT code, HSE06 single point (24 atoms, 32 k-points): 51 s on 16 vCPUs (AMD EPYC).", "Our DFT code, r²SCAN single point with band energies, 2 runs (24 atoms, 75 k-points): 14 s (bands at 4 k-points) and 42 s (bands at 15 k-points) on 4 vCPUs.", "Our DFT code, r²SCAN DFPT Γ-point phonons, permittivity and Born charges with their ground state (24 atoms, 72 k-points, further k-points of its own for the field's response): 2.2 min on 16 vCPUs (AMD EPYC).", "pydefect, finite-size charge corrections, 12 runs: 2 to 4 s each on 4 vCPUs (AMD EPYC), summing to 33 s.", "Its runs, timed or not, include those on the perfect crystal, and any on an element, but not those behind its hull of competing phases."]}}